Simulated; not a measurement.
{"formula": "LaAgMgFeO6", "space_group": "Pc", "property": "orbital make-up of the electronic states", "method": {"name": "r²SCAN+U (U = 2.5 eV on Fe), with Löwdin's projections of the states", "program": "our DFT code", "known_error": "In our tests on eleven compounds of Cr to Ni, VASP's U, which acts on other orbitals than our DFT code's, gave the d states 1 to 9 points more of the valence edge, in one made the lowest empty state another band's, and moved the d states' centre up by up to 0.4 eV and the anion's p down by up to 0.6 in the five where those were compared, while another choice of orbitals often changes a share by 10 to 60% of itself."}, "notes": ["Our DFT code projects the states on free atoms' orbitals, made orthogonal by Löwdin's method, and our own script averages over energy, so counts and shares are approximate.", "A shell's centre is the mean energy of the middle 80% of its filled states, over all its element's atoms, and its marks are the means around their 10% and 90% points. Its count includes its share of the bonds, so a formally empty shell has one too.", "What a shell has below the lowest energy that is counted, as in the 2s bands of N, O and F, is left out, so its count can be short.", "Energies are from the valence-band top, and states are counted down to −12 eV. A shell may have gaps between its marks, so its centre is a mean and needn't be a level. Weight in a distant band can pull a mark far out, and the centre too.", "The U lowers the filled states of the shell that it acts on and raises the empty ones, so these figures depend on its size.", "The shares of the highest filled and the lowest empty state are means over any states that are degenerate with them. Those within 0.3 eV can differ, since a flatter band nearby can outweigh that state.", "The rest of the states lies in shells that aren't named, such as most elements' outer s, or in no orbital, as between the atoms. Most metals' empty p shells aren't projected on, so their neighbours' counts and shares take in part of that weight.", "The d shell of La is wide enough to take in part of the neighbours' states, so its weight in the filled states can be too high.", "The f shell of La is empty in the free atom, so its count is mixed in from other states, and its weight in the filled states depends much on the projection.", "The remaining notes are on the crystal's structure and ground state.", "In our tests on oxides, the gap in r²SCAN with a U missed measured ones by 0.5 eV on average, and was about as often too wide as too narrow.", "r²SCAN+U can choose the wrong magnetic order, or give one to a crystal that really has none."], "caution": "The crystal's structure or ground state is in some doubt; see the notes after the results.", "structure": {"cell": {"a": 5.18, "b": 5.461, "c": 9.86, "beta": 120.49}, "sites": [["Ag", "2a", 0, 0.2448, 0], ["La", "2a", 0.2398, 0.1907, 0.7511], ["Mg", "2a", 0.8108, 0.3163, 0.2603], ["Fe", "2a", 0.5161, 0.2637, 0.5011], ["O", "2a", 0.1446, 0.0615, 0.439], ["O", "2a", 0.1967, 0.476, 0.9176], ["O", "2a", 0.4775, 0.2251, 0.3087], ["O", "2a", 0.6146, 0.3138, 0.7036], ["O", "2a", 0.7799, 0.0481, 0.0858], ["O", "2a", 0.8571, 0.4831, 0.5758]], "relaxed_in": "r²SCAN+U (U = 2.5 eV on Fe)", "starting_structure": "a calculated one from the Materials Project"}, "values": {"filled_shells": {"Ag 4d": {"electrons_per_atom": 9.1, "centre_eV": -4.23, "lower_mark_eV": -5.9, "upper_mark_eV": -1.5}, "La 5d": {"electrons_per_atom": 1.2, "centre_eV": -2.98, "lower_mark_eV": -5.4, "upper_mark_eV": -1.0}, "La 4f": {"electrons_per_atom": 0.2, "centre_eV": -1.92, "lower_mark_eV": -4.4, "upper_mark_eV": -0.6}, "Fe 3d": {"electrons_per_atom": 5.6, "centre_eV": -5.43, "lower_mark_eV": -6.8, "upper_mark_eV": -1.8}, "O 2p": {"electrons_per_atom": 5.0, "centre_eV": -2.4, "lower_mark_eV": -5.3, "upper_mark_eV": -0.7}}, "shares_within_0.3_eV_of_the_valence_band_top_percent": {"O 2p": 76, "Fe 3d": 12, "Ag 4d": 6, "La 5d": 1, "La 4f": 1, "the rest": 4}, "shares_within_0.3_eV_of_the_conduction_band_bottom_percent": {"O 2p": 60, "Ag 4d": 17, "Fe 3d": 14, "La 5d": 1, "La 4f": 1, "the rest": 7}, "shares_of_the_highest_filled_state_percent": {"O 2p": 80, "Fe 3d": 10, "Ag 4d": 7, "La 5d": 1, "the rest": 2}, "shares_of_the_lowest_empty_state_percent": {"O 2p": 59, "Ag 4d": 17, "Fe 3d": 15, "La 5d": 2, "the rest": 7}}, "ground_state": {"method": "r²SCAN+U", "program": "our DFT code", "energy_above_hull_meV_per_atom": 138, "magnetic_order": "antiferromagnetic"}, "notes_on_the_results": {"notes": ["The remaining notes are on the crystal's structure and ground state.", "The electrons with a U may settle in several states, and this is the lowest that a search found in this cell."]}, "run_times": {"this_property": ["Our DFT code, r²SCAN+U single point with density of states (40 atoms, 96 k-points, 490-point k-mesh for the density of states, spin-polarised): 14 min on 16 vCPUs (AMD EPYC)."]}}